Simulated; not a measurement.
{"formula": "Rh2O3", "space_group": "R-3c", "property": "the band gap in LAK, TASK, mTASK or HLE17, semilocal stand-ins for a hybrid", "method": {"name": "a meta-GGA made for gaps, starting from the crystal as relaxed in r²SCAN", "program": "VASP 6.6.1", "settings": {"functional": "HLE17"}, "run_in": "HLE17", "in_general": "Each meta-GGA is self-consistent on the ground state's structure and magnetic order, without spin–orbit coupling. In our tests against measured gaps, mean errors for s–p semiconductors and wide-gap insulators were: TASK +0.1 and −0.5 eV, mTASK +0.4 and +0.5, LAK −0.2 and −2.4, HLE17 −0.3 and −1.7, and r²SCAN −0.6 and −2.5. All were low for oxides with empty d shells, and TASK averaged −0.7 in oxides and fluorides. VASP gives the levels, and our own scripts find the band edges. Any check in GPAW calls Libxc through a wrapper of our own for LAK and HLE17, and makes some of its PAW files afresh.", "caveats": ["HLE17's authors scaled its exchange and correlation empirically, partly to match semiconductors' measured band gaps, and this crystal may have been among those used."]}, "structure": {"cell": {"a": 5.139, "c": 13.879}, "sites": [["Rh", "12c", 0, 0, 0.151], ["O", "18e", 0.2998, 0, 0.25]], "relaxed_in": "r²SCAN", "starting_structure": "a calculated one from the Materials Project"}, "values": {"band_gap_in_HLE17_in_eV": 1.0, "excess_of_the_least_direct_gap_over_the_band_gap_in_HLE17_in_eV": 0.23}, "notes_on_the_results": {"notes": ["Band gap in HLE17, by VASP, on the structure that r²SCAN gave: 1.00 eV, indirect, from Γ to the zone-boundary point k = (0, 0.5, 1). The least direct gap is 1.24 eV, at a point near k = (0, 0.17, 0.19). Here k is in the reciprocal axes of the conventional cell.", "Band gap in r²SCAN itself, by our DFT code in the ground state: 0.98 eV, indirect, from Γ to the zone-boundary point k = (0, 0.5, 1)."]}, "run_times": {"this_calculation": ["VASP, HLE17 ground state and band-edge search (10 atoms, 6×6×6 k-mesh): 3.3 min on 16 vCPUs (AMD EPYC)."]}}